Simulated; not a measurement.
{"compound": "Re(C8H7)(CO)3", "formula": "C11H7O3Re", "g_per_mol": 373.4, "ligands_with_charges_guessed_from_their_bond_lengths": {"C8H7": "C1=Cc2ccc[c-]2C1, bound by 5 C", "CO": "[C-]#[O+], bound by 1 C"}, "crystal": "The start is a measured structure (at 150 K, O'Hare et al., 2006, doi:10.1021/om0507326; COD 4060607). As it's used here, it's in P-1 and is made of molecules, with 2 C11H7O3Re in a primitive cell.", "method": "Plane-wave PAW DFT in VASP 6.6.1, at 520 eV, without spin–orbit coupling. rev-vdW-DF2 relaxed the crystal, with its cell and in its starting symmetry unless a mode at Γ proved clearly unstable, and the free molecule. r²SCAN-D4, r²SCAN+rVV10 and, in all but the dearest crystals, PBE0-D4 are single points on those structures. The compound is taken to stay this crystal and to evaporate whole: melting, other crystal forms, the loss of a ligand and decomposition weren't calculated, so a value doesn't show that it can be sublimed. Each molecule is in a cube that keeps it over 9 Å from its images, with a dipole correction. The crystal's k-mesh is 3×3×2 for its energies, in a primitive cell of 6.0×6.8×12.4 Å. PBE0's exact exchange is cut off at 7 Å in both phases. No larger or smaller molecule was tried in the vapour. Every method shares rev-vdW-DF2's harmonic vibrations. The crystal has no thermal expansion or disorder, which overstates the entropy of sublimation and the pressure. The gas is ideal, with one conformer and any mirror image. Above its melting point the real pressure is the liquid's, which is lower. The vibrations come from finite differences, of 0.007 Å in the gas and 0.007 Å in the crystal, in a cell of 176 atoms at one k-point, with Phonopy and no dipole–dipole correction. Imaginary modes count as real, and none as under 8 cm⁻¹. By our own approximation, each group that can turn has a weak further spring, so that its entropy tends to a free rotor's and doesn't grow without limit.", "known_errors": ["In a check against measurements, rev-vdW-DF2 met our marks for enthalpies and temperatures, but missed our mark for changes between like compounds. They're mostly halides, carbonyls, cyclopentadienyls and β-diketonates, with no amide or alkoxide. Some vibrations, single points and gases' shapes were redone after its first scores.", "On 69 measured crystals the enthalpy's mean error was 13% in rev-vdW-DF2, 13% in r²SCAN-D4, 19% in r²SCAN+rVV10 and 11% in PBE0-D4, with biases of +8%, +3%, +17% and +3%. Part of that is the measurements', as two of one compound differ by 13% on average, in the 39 that have several. In rev-vdW-DF2 the change between 92 like pairs was off by 14 kJ/mol (81% of its mean size), with the right sign in 40 of the 53 changes of 10 kJ/mol or more.", "On 29, the kelvins at which a measured pressure is reached were off by 8%, 12%, 8% and 12%, in that order of methods, and the pressures by a mean 1.0, 1.6, 1.0 and 1.7 powers of ten. For the 16 metal-organics, hypothetical packings included, log10 of the calculated pressure over the measured one averaged +1.2, +1.9, +0.1 and +2.4, and 9 M(acac)3's entropies of sublimation were 12 to 20% too high, which r²SCAN+rVV10's high enthalpies offset.", "Hypothetical packings were off by 24% in 25 enthalpies and 15% in 6 temperatures, in rev-vdW-DF2. The worst temperature, ZrBr4's, was off by -44%.", "A second DFT program, our DFT code, repeated 44 early crystals' static energies on the same structures. It differed by a mean 1.5% in r²SCAN+rVV10, but was always lower in rev-vdW-DF2: by 4 to 7% for compounds with carbon, and by up to 18% for halides.", "In small crystals, 680 eV (six tested) or finer grids (five) moved the static energies by 0.6% at most. Another 3 Å on the least vacuum and the mesh's least repeat (eleven) moved them by up to 0.3%, or 2% in SbI3. A larger cell for the vibrations moved six crystals' entropies by up to 1.6%, and their lowest optical modes by up to 7%, but in 39 whose first cell had forces of over 0.04 eV/Å it moved the entropy by up to 6%, and in 17 of those a low mode by 10 to 58%. ", "For a random 30 early molecules of over 35 atoms, a longer search of the gas's shapes, from another seed, gained at most 0.6 kJ/mol (0.3% of the static energy). "], "spin": {"net_unpaired_electrons": "0", "about": "No other spin of the crystal's own molecule was calculated."}, "sublimation": [{"change": "Re(C8H7)(CO)3, crystal → Re(C8H7)(CO)3, gas", "static_energy_kJ_per_mol": {"rev-vdW-DF2": 104.6, "r²SCAN-D4": 99.7, "r²SCAN+rVV10": 112.5, "PBE0-D4": 99.8, "range": "12.8 kJ/mol, 12% of their mean size"}, "enthalpy_at_298_K_kJ_per_mol": {"rev-vdW-DF2": 99.0, "r²SCAN-D4": 94.0, "r²SCAN+rVV10": 106.9, "PBE0-D4": 94.1, "range": "12.9 kJ/mol, 13% of their mean size"}, "entropy_at_298_K_and_1_bar_J_per_mol_K": 224, "zero_point_change_kJ_per_mol": -3.3}], "vapour_pressure_over_the_crystal": {"°C": [25, 75, 125], "log10_Pa": {"r²SCAN-D4": [0.2, 2.6, 4.3], "r²SCAN+rVV10": [-2.0, 0.6, 2.6], "PBE0-D4": [0.2, 2.6, 4.3]}, "K_at_which_it_is_133_Pa_(1_Torr)": {"rev-vdW-DF2": 355, "r²SCAN-D4": 337, "r²SCAN+rVV10": 384, "PBE0-D4": 338, "range": "47 K, 13% of their mean size"}}, "parts_of_the_first_static_energy_kJ_per_mol": {"parting_the_rigid_molecules_in_rev-vdW-DF2": 107.3, "their_relaxing_in_the_gas_in_rev-vdW-DF2": -2.7, "the_D4_term_of_r²SCAN-D4": 55.1, "the_D4_term_of_PBE0-D4": 97.1}, "in_rev-vdW-DF2": {"mean_bonds_Å": {"measured": {"Re–C": 2.16}, "relaxed_crystal": {"Re–C": 2.175}, "gas": {"Re–C": 2.173}}, "crystal": {"density_g_per_cm3": 2.507, "short_contacts_between_molecules_Å": {"H···H": 2.15, "O···H": 2.47, "C···H": 2.75, "Re···O": 4.12}, "lowest_optical_modes_at_Γ_cm-1": "25 34 38 43 55 56 61 66 67 74 76 87", "space_group": "P-1", "hall_symbol": "-P 1", "cell_Å_and_degrees": [6.04, 6.753, 12.383, 93.451, 90.826, 101.121], "fractional_sites": "Re 0.6637 0.9596 0.7888; O 0.2783 0.5864 0.7570; O 0.9171 0.7633 0.9586; O 0.9525 0.8151 0.6076; C 0.4319 0.7228 0.7691; C 0.8196 0.8355 0.8935; C 0.8414 0.8631 0.6777; C 0.5952 0.2887 0.5444; C 0.7797 0.3371 0.6109; C 0.3858 0.1964 0.6029; C 0.6016 0.2335 0.8952; C 0.7939 0.3054 0.8300; C 0.4063 0.1658 0.8255; C 0.7125 0.2855 0.7204; C 0.4764 0.1954 0.7166; H 0.5929 0.3093 0.4577; H 0.9492 0.4061 0.5884; H 0.3050 0.0467 0.5660; H 0.2563 0.2913 0.5996; H 0.6051 0.2318 0.9831; H 0.9630 0.3717 0.8606; H 0.2364 0.1068 0.8518"}, "gas": {"Re(C8H7)(CO)3": {"search": "The learned potential OrbMol-v2 relaxed 24 shaken starts, with any groups turned, and no other isomer tried. DFT relaxed the shape that it has in the crystal's start, and the potential's lowest. They ended within 0.3 kJ/mol. One ring was then turned halfway to its next atom and it was relaxed again, which gained under 0.3 kJ/mol, if anything.", "ligand_atoms_at_bonding_distance": "Re has 8 C", "dipole_D": 5.62, "symmetry_within_0.3_Å": {"symmetry_number": 1, "is_chiral": true}, "lowest_modes_cm-1": "6 67 79 85 90 91 144 203 315 329 363 415", "structure_Å": "Re -0.115 -0.282 -0.227; O 0.294 1.792 -2.473; O -1.629 -2.222 -2.087; O 2.590 -1.657 -0.787; C 0.150 0.959 -1.663; C -1.025 -1.483 -1.410; C 1.556 -1.136 -0.621; C 1.387 2.627 1.901; C 1.617 1.337 2.235; C 0.011 2.822 1.295; C -1.507 -0.652 1.559; C -0.159 -0.754 2.043; C -1.756 0.695 1.108; C 0.428 0.551 1.905; C -0.543 1.422 1.316; H 2.100 3.444 2.007; H 2.531 0.939 2.673; H 0.059 3.273 0.290; H -0.608 3.499 1.912; H -2.229 -1.465 1.538; H 0.300 -1.643 2.467; H -2.698 1.071 0.720"}}}, "doubts": ["Some of these results are doubtful; see the notes after them."], "notes_on_the_results": {"doubts": ["Free Re(C8H7)(CO)3 has 1 mode under 15 cm⁻¹ in size. Unless it's only a group's turning, such a mode swings too far in the harmonic model, and each may overstate the pressure two to four times."]}, "run_times": ["r²SCAN single point on a molecule, to choose its spin, in VASP (22 atoms): 84 s on 16 vCPUs (AMD EPYC).", "rev-vdW-DF2 relaxation of a crystal and its cell in VASP (44 atoms): 1,323 s on 16 vCPUs (AMD EPYC).", "rev-vdW-DF2 force constants of a crystal by finite differences in VASP, 3 runs (176 atoms): 5,553 to 7,184 s each on 16 vCPUs (AMD EPYC, Intel Xeon).", "phonons and free energies from the force constants, in Phonopy (44 atoms): 4 s on 4 vCPUs (AMD EPYC).", "single points on a crystal, up to r²SCAN+rVV10, in VASP (44 atoms): 507 s on 16 vCPUs (AMD EPYC).", "single points on a crystal, up to PBE0, in VASP (44 atoms): 7,501 s on 16 vCPUs (AMD EPYC).", "rev-vdW-DF2 single point on a molecule in its crystal's shape, in VASP (22 atoms): 90 s on 16 vCPUs (AMD EPYC).", "a search of a molecule's shapes, with the learned potential OrbMol-v2 (22 atoms): 58 s on 8 vCPUs (AMD EPYC).", "rev-vdW-DF2 relaxation of a molecule in VASP, 3 runs (22 atoms): 794 to 2,673 s each on 16 vCPUs (AMD EPYC).", "rev-vdW-DF2 force constants of a molecule by finite differences in VASP, 2 runs (22 atoms): 1,502 to 1,699 s each on 16 vCPUs (AMD EPYC).", "single points on a molecule, up to r²SCAN+rVV10, in VASP (22 atoms): 331 s on 16 vCPUs (AMD EPYC).", "single points on a molecule, up to PBE0, in VASP (22 atoms): 161 s on 16 vCPUs (AMD EPYC)."]}